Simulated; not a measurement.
{"formula": "BiCu2O2(PO4)", "space_group": "Pnma", "property": "band gap", "method": {"name": "HSE06, without phonons or spin–orbit coupling, but for the values that name the coupling", "program": "dft", "known_error": "In our tests on nine magnetic oxides of copper, HSE06's gap was always wider than the measured one, by 1.4 eV on average."}, "notes": ["Whether the gap is direct is judged in the zone of the magnetic cell, which is twice as large as the crystal's primitive cell and folds its bands.", "Excitations within a partly filled d shell can absorb light far below this gap.", "That is with the moments along c, and is only an estimate, since a magnet's band edges may be other states in the two methods.", "The remaining notes are on the crystal's structure and ground state.", "r²SCAN binds monovalent Cu in oxides too weakly against divalent Cu and the metal, by about 0.1 eV for each Cu atom in our test against measurement. So it makes Cu₂O unstable against CuO and Cu, though the real one is stable.", "r²SCAN can choose the wrong magnetic order, or give one to a crystal that really has none."], "caution": "The crystal's structure or ground state is in some doubt; see the notes after the results.", "values": {"band_gap_eV": 3.64, "gap_type": "indirect", "least_direct_gap_eV": 3.69, "band_gap_with_spin_orbit_eV": 3.62, "sizes_of_the_largest_moments_within_atomic_spheres_μB": {"Cu": 0.75, "O": 0.14}}, "structure": {"cell": {"a": 11.847, "b": 5.154, "c": 7.824}, "sites": [["Bi", "4c", 0.11, 0.25, 0.0255], ["Cu", "4c", 0.4131, 0.25, 0.1846], ["Cu", "4c", 0.4319, 0.25, 0.8186], ["P", "4c", 0.1976, 0.25, 0.4609], ["O", "4c", 0.2322, 0.25, 0.2724], ["O", "4c", 0.3007, 0.25, 0.5759], ["O", "8d", 0.0055, 0.5039, 0.8226], ["O", "8d", 0.1242, 0.0022, 0.4932]], "relaxed_in": "r²SCAN", "starting_structure": "a measured one from the Crystallography Open Database"}, "ground_state": {"method": "r²SCAN", "program": "dft", "energy_above_hull_meV_per_atom": 30, "band_gap_eV": 1.33, "band_gap_with_spin_orbit_eV": 1.31, "magnetic_order": "antiferromagnetic"}, "notes_on_the_results": {"notes": ["The gap with spin–orbit coupling is HSE06's, less the 0.02 eV that the coupling takes from the gap in r²SCAN on this structure.", "The remaining notes are on the crystal's structure and ground state.", "In its magnetic order, a distortion shifts atoms by up to 0.02 Å, which is averaged out in the structure that is given."]}, "run_times": {"this_property": ["HSE06 single point with band energies (80 atoms, 8 k-points, bands at 1 k-point, spin-polarised): 3.1 min on 32 vCPUs (AMD EPYC)."]}}